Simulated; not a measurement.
{"formula": "ScVCo2Sb2", "space_group": "Pmn2_1", "property": "piezoelectric response", "method": {"name": "r²SCAN, from the Berry phases and stresses of strained cells, the Born charges and the vibrations at Γ, at 0 K", "program": "dft", "known_error": "In our tests of r²SCAN on three crystals like wurtzite, d₃₃ was 2 to 20% from the measured one, and a soft crystal's coefficients, or those whose electrons' and atoms' parts largely cancel, can be much further off."}, "notes": ["The coefficients are the independent ones of one domain, in Voigt's notation, with x along a and y in the plane of a and b. e is for a held strain, and d for a free crystal. Both change sign in the inverted crystal.", "The values leave out spin–orbit coupling."], "caution": "The crystal's structure or ground state is in some doubt; see the notes after the results.", "values": {"largest_longitudinal_e_C_per_m2": 1.44, "largest_longitudinal_d_pC_per_N": 9.9, "largest_shear_d_pC_per_N": 17.8, "size_of_hydrostatic_d_pC_per_N": 1.6, "largest_longitudinal_g_mV_m_per_N": 34.3, "largest_thickness_coupling_k2_percent": 3.2, "largest_shear_thickness_coupling_k2_percent": 7.4, "largest_clamped_film_e31f_C_per_m2": 1.29, "largest_harvesting_figure_GPa": 5.9, "e_C_per_m2": {"e15": 1.2, "e24": -0.69, "e31": 1.17, "e32": -0.76, "e33": 0.31}, "d_pC_per_N": {"d15": 17.8, "d24": -9.5, "d31": 7.2, "d32": -6.7, "d33": 1.1}, "elastic_constants_GPa": {"C11": 242, "C12": 99.1, "C13": 74.8, "C22": 234, "C23": 76.8, "C33": 264, "C44": 72.4, "C55": 67.2, "C66": 89.2}}, "structure": {"cell": {"a": 4.186, "b": 8.305, "c": 5.901}, "sites": [["Sc", "2a", 0, 0.1247, 0], ["V", "2a", 0, 0.6245, 0.0271], ["Co", "2a", 0, 0.3886, 0.2783], ["Co", "2a", 0, 0.8507, 0.2396], ["Sb", "2a", 0, 0.1278, 0.4988], ["Sb", "2a", 0, 0.6227, 0.5309]], "relaxed_in": "r²SCAN", "starting_structure": "a calculated one from the Open Quantum Materials Database"}, "ground_state": {"method": "r²SCAN", "program": "dft", "energy_above_hull_meV_per_atom": 0, "magnetic_order": "none"}, "notes_on_the_results": {"notes": ["The longitudinal e is largest in size along (x, y, z) = (0.80, 0.00, 0.61), at +1.44 C/m². Of that, +0.23 comes from the electrons with the atoms held, and +1.21 from the atoms' shifts.", "A plate's most nearly longitudinal thickness vibration has a coupling k² of up to 3.2%, with the plate's normal along (x, y, z) = (0.80, 0.00, 0.61). Along it, the static permittivity with the cell held is 30.4, and the stiffness against stretching is 230 GPa. A shear thickness vibration's k² is up to 7.4%, with the normal along a. Its motion is along (x, y, z) = (0.00, 0.00, 1.00), with an e of 1.20 C/m² in size and a stiffness at zero field of 67.2 GPa. The static permittivity along that normal is 30.2.", "In a film that its substrate holds in the plane, the transverse coefficient e₃₁,f, which is the charge on its faces for a stretch in the plane, is up to 1.29 C/m² in size, with the film's normal along (x, y, z) = (0.87, 0.24, 0.43). With that normal, e₃₁,f is −1.29 C/m² for a stretch along (x, y, z) = (−0.49, 0.39, 0.78), against −0.54 for one across that. Of the −1.29, −0.24 comes from the electrons with the atoms held, and −1.05 from the atoms' shifts, to which the vibration at 244 cm⁻¹ (41% Co, 30% Sb and 24% Sc, by kinetic energy) gives −0.72. The harvesting figure e₃₁,f²/ε is up to 5.9 GPa, with the normal along (x, y, z) = (0.87, 0.23, 0.43), where the film's relative permittivity is 31.6.", "In size, the largest longitudinal d is 9.9 pC/N, along (x, y, z) = (0.81, 0.00, 0.59). The largest voltage coefficient g of a plate with electrodes on its faces, which is d over the free crystal's permittivity, both along its normal, is 34.3 mV m/N, along (x, y, z) = (0.81, 0.00, 0.59). The largest shear coefficient of any cut is 17.8 pC/N in size, with the field along a, and the shear in a plane that contains the field. The hydrostatic coefficient, which is the polarisation that an equal pressure on all sides gives, is 1.6 pC/N in size. For a field along the polar axis, in whichever sense gives the larger result, the least of the three principal strain coefficients is −6.7 pC/N.", "The remaining notes are on the crystal's structure and ground state.", "Without spin–orbit coupling, a narrow gap in r²SCAN of a compound of Sb, Te, Hg or Tl can be too wide as well as too narrow."]}, "run_times": {"this_property": ["r²SCAN DFPT Γ-point phonons, permittivity and Born charges with their ground state (12 atoms, 108 k-points, further k-points of its own for the field's response): 77 s on 16 vCPUs (AMD EPYC).", "r²SCAN single point with Berry-phase polarisation, 7 runs (12 atoms, 528 k-points): 27 to 55 s each on 16 vCPUs, summing to 4.2 min.", "Together these used 87 vCPU-minutes."]}}